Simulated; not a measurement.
{"material": "amorphous Ta₀.₈Sn₀.₂O₂.₄ on monolayer WSe₂", "family": "amorphous insulators on monolayer channels", "design": {"channel": "WSe2", "host": "Ta", "guest": "Sn", "share": 0.2, "nitrogen": 0}, "what": "one periodic stack of amorphous Ta₀.₈Sn₀.₂O₂.₄ and monolayer WSe₂, with two interfaces", "formula": "Sn7Ta28W12H8O88Se24", "method": "A stack is periodic, with one perfect trigonal prismatic sheet of 12 formula units between the two faces of a film of the insulator. The film was melted and quenched alone by the learned potential PET-MAD, with every mass set to 25 u, and four hydrogens on each face, which extra anions balance (two H₂O in an oxide). Restraints kept it within 21 Å, the anions apart, and each hydrogen on an anion near its face. That potential, with D3's dispersion, laid the sheet on the film and set the stack's height. Then r²SCAN+rVV10 relaxed its atoms for up to about eight steps at Γ, and r²SCAN at one other k-point lined up the sheet and the film's middle by the potentials at their atoms. The insulator's edges are medians over 6 cells of the glass alone, which PET-MAD quenched and r²SCAN relaxed. They are from PBE0 with 1/ε∞ of exact exchange, in one snapshot of PET-MAD's zero-point and 300 K vibrations. The sheet is cut from the 2H crystal, as r²SCAN+rVV10 relaxes that. Its edges are the free sheet's in HSE06, each moved as spin–orbit coupling moves r²SCAN's. The code is our DFT code, but for the crystal, the spin–orbit shifts and the glass's ε∞, which are VASP's.", "check_against_measurements": {"summary": "This method failed its check, against 20 barriers for holes by photoemission on MoS₂ and WS₂ of one or more layers. A change of insulator was 1.31 eV off (root mean square), where 0.5 was allowed and predicting no change gives 1.28. The values were 1.0 eV off, and the worst, one each of TiO₂ and ZnO, 2.5 eV. Three changes of channel on silica were 0.95 eV off, against 0.57. Six conduction edges by internal photoemission were from 0.4 eV too low to 1.4 eV too high. These figures are from before hydrogen was tethered to the anions in the melt. The channel's gap, which the barrier for electrons subtracts, is unchecked, as are the density, the permittivity and the bonds.", "properties": {}}, "caveats": ["The barriers rest on the dipoles of the film's faces, which the potential and the assumed amount of hydrogen set, and the standard errors leave that out. The potential feels no long-range field, and nothing keeps a film unpolarised. So a stack's barriers are for the film's middle, between faces whose own can differ by 2 eV. An insulator that is grown on a sheet may meet it quite differently, and its screening of the sheet's gap isn't included.", "A stack has a gap if r²SCAN gives it over 0.3 eV at its one k-point. The others are averaged in, and the mean is unsound if they are the majority.", "By our own rule, a cell is partly crystallised if its cations' strongest Bragg peak is over half a perfect crystal's. Glassy ones have 0.15 to 0.4 of it, and some lie between.", "The hybrid's gaps of these glasses can miss those of real films by about 2 eV either way. Silica's is 9.9 eV against a measured 8.9 (Afanas'ev and Stesmans, 2000).", "The quick quench leaves defects in some films, such as molecules of water, or silicon with under four anions."], "this_stack": {"electron_barrier_ev": -0.562, "hole_barrier_ev": 4.323, "r2scan_gap_at_one_k_point_ev": 0.926}, "mean_of_all_stacks": {"electron_barrier_ev": 0.454, "hole_barrier_ev": 3.307, "percent_with_a_gap": 93.75}, "partly_crystallised": false, "strongest_bragg_peak_of_the_cations": 0.226, "closest_pair_across_without_hydrogen": {"atoms": "Se–O", "angstrom": 2.94}, "hydrogens_on_no_anion": 0, "oxygens_with_two_or_more_hydrogens": 1, "quench_ps": 14.4, "structure_from_learned_potential": {"lattice_angstrom": [[11.424, 0.0, 0.0], [-5.712, 9.894, 0.0], [0.0, 0.0, 27.557]], "sites_fractional": [["W", 0.173, 0.6732, 0.0704], ["Se", 0.8396, 0.3407, 0.0102], ["Se", 0.8395, 0.3392, 0.13], ["W", 0.3397, 0.0075, 0.0703], ["Se", 0.0054, 0.6732, 0.0102], ["Se", 0.0061, 0.6731, 0.1304], ["W", 0.1729, 0.1734, 0.0705], ["Se", 0.8398, 0.8409, 0.0102], ["Se", 0.8376, 0.8401, 0.1297], ["W", 0.3387, 0.5063, 0.0706], ["Se", 0.0067, 0.1735, 0.0099], ["Se", 0.006, 0.1733, 0.1308], ["W", 0.5058, 0.8402, 0.0702], ["Se", 0.1731, 0.5069, 0.01], ["Se", 0.1723, 0.5067, 0.1309], ["W", 0.5057, 0.3394, 0.071], ["Se", 0.1729, 0.007, 0.0098], ["Se", 0.173, 0.0067, 0.1307], ["W", 0.6721, 0.6731, 0.07], ["Se", 0.34, 0.3401, 0.0103], ["Se", 0.3388, 0.34, 0.1311], ["W", 0.8393, 0.0076, 0.0701], ["Se", 0.5055, 0.6729, 0.01], ["Se", 0.5058, 0.6735, 0.1305], ["W", 0.6721, 0.1732, 0.0702], ["Se", 0.3392, 0.8402, 0.0099], ["Se", 0.3395, 0.8404, 0.1304], ["W", 0.8388, 0.5062, 0.0706], ["Se", 0.5063, 0.1743, 0.0099], ["Se", 0.506, 0.1728, 0.1311], ["W", 0.0061, 0.8409, 0.0703], ["Se", 0.6721, 0.5055, 0.0107], ["Se", 0.6729, 0.5075, 0.131], ["W", 0.0067, 0.34, 0.0703], ["Se", 0.6724, 0.007, 0.0099], ["Se", 0.6721, 0.0068, 0.1306], ["O", 0.2423, 0.6812, 0.3413], ["O", 0.5828, 0.0089, 0.5709], ["O", 0.2045, 0.4276, 0.5609], ["Ta", 0.6062, 0.2332, 0.4105], ["O", 0.4431, 0.864, 0.2859], ["Ta", 0.2237, 0.722, 0.6424], ["O", 0.7811, 0.5599, 0.3056], ["O", 0.3284, 0.6597, 0.2305], ["Sn", 0.6409, 0.7738, 0.4244], ["Ta", 0.7018, 0.3733, 0.2937], ["Ta", 0.2318, 0.4962, 0.7144], ["O", 0.6437, 0.2479, 0.7908], ["O", 0.8879, 0.5677, 0.7973], ["Ta", 0.2842, 0.629, 0.3996], ["Ta", 0.8451, 0.9868, 0.3507], ["Ta", 0.7024, 0.0856, 0.8573], ["O", 0.6466, 0.1784, 0.2719], ["O", 0.9392, 0.4429, 0.5641], ["O", 0.0807, 0.749, 0.8592], ["O", 0.2306, 0.8639, 0.2383], ["O", 0.7229, 0.2103, 0.9045], ["O", 0.0513, 0.8585, 0.7637], ["O", 0.5231, 0.3304, 0.2864], ["O", 0.6123, 0.7547, 0.7495], ["O", 0.4726, 0.7236, 0.3893], ["O", 0.3862, 0.3758, 0.5332], ["Ta", 0.8042, 0.5829, 0.4606], ["O", 0.7368, 0.5643, 0.7107], ["O", 0.4453, 0.1392, 0.5904], ["Ta", 0.5479, 0.594, 0.7861], ["O", 0.7068, 0.6696, 0.9198], ["Ta", 0.5196, 0.807, 0.5498], ["O", 0.8217, 0.4141, 0.2373], ["O", 0.9143, 0.6789, 0.4084], ["Ta", 0.3837, 0.4508, 0.5961], ["O", 0.7391, 0.408, 0.4425], ["O", 0.5483, 0.1575, 0.7008], ["O", 0.2438, 0.9734, 0.5055], ["Ta", 0.729, 0.6252, 0.6497], ["O", 0.7578, 0.5342, 0.532], ["O", 0.781, 0.9692, 0.4149], ["O", 0.6733, 0.631, 0.4529], ["O", 0.2056, 0.1162, 0.3656], ["O", 0.3529, 0.5636, 0.4635], ["O", 0.3755, 0.7626, 0.6083], ["O", 0.3712, 0.5141, 0.7559], ["O", 0.4734, 0.2555, 0.3861], ["O", 0.3301, 0.9879, 0.7579], ["O", 0.7216, 0.7778, 0.6682], ["Ta", 0.2677, 0.3996, 0.4903], ["Ta", 0.8908, 0.3835, 0.6487], ["O", 0.1079, 0.2746, 0.7031], ["O", 0.8437, 0.1707, 0.8128], ["O", 0.7327, 0.325, 0.3547], ["O", 0.7144, 0.9403, 0.8835], ["O", 0.7014, 0.8812, 0.5746], ["Ta", 0.0859, 0.1585, 0.6509], ["Sn", 0.5259, 0.068, 0.6368], ["O", 0.9804, 0.2649, 0.6193], ["O", 0.5532, 0.1602, 0.4745], ["O", 0.1853, 0.4427, 0.3885], ["O", 0.6476, 0.9756, 0.6566], ["Ta", 0.3541, 0.1964, 0.3194], ["Ta", 0.5227, 0.0773, 0.7625], ["O", 0.9166, 0.0237, 0.6256], ["O", 0.103, 0.1881, 0.8021], ["O", 0.604, 0.9756, 0.7473], ["Sn", 0.1088, 0.9267, 0.2684], ["Ta", 0.7285, 0.7763, 0.871], ["O", 0.4042, 0.0616, 0.3181], ["O", 0.6437, 0.3909, 0.8922], ["O", 0.4629, 0.6242, 0.5681], ["O", 0.2288, 0.2481, 0.611], ["O", 0.8762, 0.7273, 0.6044], ["O", 0.0873, 0.7569, 0.6796], ["O", 0.1447, 0.0457, 0.683], ["O", 0.5594, 0.4991, 0.6246], ["O", 0.2439, 0.276, 0.442], ["O", 0.2333, 0.1216, 0.2658], ["O", 0.9223, 0.8591, 0.8632], ["Ta", 0.9968, 0.2219, 0.7685], ["O", 0.0805, 0.5751, 0.2532], ["Ta", 0.9136, 0.6094, 0.5683], ["O", 0.5314, 0.0149, 0.8329], ["O", 0.9538, 0.924, 0.3143], ["O", 0.7511, 0.7775, 0.363], ["O", 0.8208, 0.4974, 0.6298], ["Sn", 0.8937, 0.7281, 0.3412], ["Ta", 0.1831, 0.9203, 0.7114], ["O", 0.3151, 0.4819, 0.6559], ["Ta", 0.2399, 0.7267, 0.2729], ["Ta", 0.0122, 0.3347, 0.5485], ["O", 0.2812, 0.6772, 0.7054], ["O", 0.837, 0.3697, 0.7119], ["Ta", 0.18, 0.2682, 0.3763], ["Sn", 0.1892, 0.7817, 0.503], ["O", 0.3867, 0.8536, 0.5198], ["Ta", 0.5565, 0.0299, 0.3129], ["O", 0.0885, 0.4179, 0.7629], ["O", 0.3145, 0.3502, 0.3303], ["O", 0.7189, 0.9998, 0.3143], ["O", 0.1233, 0.7107, 0.5783], ["Sn", 0.4363, 0.0562, 0.527], ["O", 0.5749, 0.4448, 0.7875], ["Sn", 0.7337, 0.4301, 0.7595], ["O", 0.753, 0.6984, 0.8089], ["O", 0.0834, 0.516, 0.6546], ["O", 0.2, 0.6867, 0.4452], ["Ta", 0.9514, 0.7484, 0.816], ["O", 0.0722, 0.3471, 0.485], ["O", 0.3252, 0.9213, 0.6626], ["O", 0.5812, 0.0699, 0.3822], ["O", 0.5345, 0.6553, 0.8466], ["O", 0.7417, 0.2098, 0.6239], ["O", 0.0765, 0.7797, 0.3147], ["O", 0.994, 0.1667, 0.3568], ["O", 0.8768, 0.0465, 0.7292], ["Ta", 0.7053, 0.9108, 0.7099], ["O", 0.8653, 0.1543, 0.5378], ["Ta", 0.783, 0.0617, 0.5962], ["O", 0.5795, 0.8067, 0.4887], ["O", 0.9635, 0.8464, 0.2196], ["O", 0.9838, 0.6814, 0.5017], ["H", 0.8121, 0.3321, 0.2236], ["H", 0.983, 0.5174, 0.2471], ["H", 0.9752, 0.7787, 0.203], ["H", 0.4248, 0.713, 0.2344], ["H", 0.1115, 0.8078, 0.8871], ["H", 0.6685, 0.4788, 0.9059], ["H", 0.6973, 0.2821, 0.902], ["H", 0.6086, 0.3901, 0.8602]]}, "structure_after_r2scan": {"lattice_angstrom": [[11.424, 0.0, 0.0], [-5.712, 9.894, 0.0], [0.0, 0.0, 27.557]], "sites_fractional": [["W", 0.169, 0.6688, 0.071], ["Se", 0.8358, 0.3366, 0.0109], ["Se", 0.8355, 0.3342, 0.1306], ["W", 0.3354, 0.0025, 0.0711], ["Se", 0.0015, 0.6692, 0.0106], ["Se", 0.0025, 0.669, 0.1315], ["W", 0.1685, 0.1689, 0.0711], ["Se", 0.8362, 0.8377, 0.0105], ["Se", 0.8333, 0.8365, 0.1307], ["W", 0.3352, 0.5027, 0.071], ["Se", 0.0028, 0.1696, 0.01], ["Se", 0.002, 0.169, 0.1317], ["W", 0.502, 0.8355, 0.0706], ["Se", 0.1692, 0.5028, 0.0101], ["Se", 0.1688, 0.5023, 0.1318], ["W", 0.5017, 0.3349, 0.0716], ["Se", 0.1687, 0.0024, 0.0105], ["Se", 0.1686, 0.0024, 0.1318], ["W", 0.6683, 0.6691, 0.0704], ["Se", 0.3357, 0.3356, 0.0107], ["Se", 0.3348, 0.3358, 0.1319], ["W", 0.8353, 0.0038, 0.0706], ["Se", 0.5018, 0.6687, 0.0099], ["Se", 0.5026, 0.6693, 0.1313], ["W", 0.6672, 0.1682, 0.0708], ["Se", 0.335, 0.8358, 0.0102], ["Se", 0.3361, 0.8357, 0.1314], ["W", 0.835, 0.5026, 0.0714], ["Se", 0.5014, 0.1691, 0.0103], ["Se", 0.5017, 0.1683, 0.1322], ["W", 0.0019, 0.8365, 0.0711], ["Se", 0.6678, 0.5004, 0.0111], ["Se", 0.6684, 0.5032, 0.1319], ["W", 0.0036, 0.336, 0.0707], ["Se", 0.6682, 0.0028, 0.01], ["Se", 0.668, 0.0021, 0.1315], ["O", 0.2434, 0.6902, 0.3433], ["O", 0.5817, 0.0098, 0.5698], ["O", 0.2041, 0.4305, 0.5613], ["Ta", 0.6047, 0.2358, 0.4085], ["O", 0.4458, 0.8673, 0.2854], ["Ta", 0.2218, 0.7217, 0.6416], ["O", 0.7749, 0.5585, 0.3107], ["O", 0.3245, 0.6518, 0.2331], ["Sn", 0.6428, 0.7807, 0.4231], ["Ta", 0.6989, 0.3751, 0.293], ["Ta", 0.2417, 0.5002, 0.7155], ["O", 0.6458, 0.2482, 0.7886], ["O", 0.8982, 0.5665, 0.7945], ["Ta", 0.2831, 0.6359, 0.4009], ["Ta", 0.8476, 0.9965, 0.3498], ["Ta", 0.7097, 0.0812, 0.8591], ["O", 0.6414, 0.1816, 0.2698], ["O", 0.9375, 0.4432, 0.5627], ["O", 0.0939, 0.7441, 0.8573], ["O", 0.2298, 0.8619, 0.2389], ["O", 0.7275, 0.2047, 0.9053], ["O", 0.0575, 0.8584, 0.7643], ["O", 0.5198, 0.3322, 0.2842], ["O", 0.6399, 0.7693, 0.7528], ["O", 0.4709, 0.727, 0.3905], ["O", 0.3809, 0.3734, 0.5329], ["Ta", 0.8028, 0.5898, 0.4595], ["O", 0.7327, 0.563, 0.7109], ["O", 0.4486, 0.142, 0.5902], ["Ta", 0.5639, 0.5996, 0.7861], ["O", 0.7114, 0.664, 0.9214], ["Ta", 0.5166, 0.8068, 0.5482], ["O", 0.8219, 0.4261, 0.238], ["O", 0.9149, 0.6932, 0.4091], ["Ta", 0.3829, 0.4514, 0.5949], ["O", 0.7364, 0.4167, 0.4392], ["O", 0.5512, 0.1559, 0.7001], ["O", 0.246, 0.9812, 0.5068], ["Ta", 0.7237, 0.6217, 0.6493], ["O", 0.7574, 0.533, 0.531], ["O", 0.7834, 0.975, 0.4146], ["O", 0.6718, 0.6383, 0.4537], ["O", 0.2068, 0.122, 0.3647], ["O", 0.3489, 0.5731, 0.4674], ["O", 0.3726, 0.7606, 0.6066], ["O", 0.3873, 0.5276, 0.7544], ["O", 0.4727, 0.2579, 0.3838], ["O", 0.3337, 0.9898, 0.7572], ["O", 0.7096, 0.771, 0.6664], ["Ta", 0.2662, 0.4028, 0.4889], ["Ta", 0.8902, 0.3834, 0.6486], ["O", 0.1137, 0.2816, 0.7029], ["O", 0.8468, 0.1689, 0.8127], ["O", 0.7315, 0.3196, 0.3531], ["O", 0.7216, 0.9346, 0.884], ["O", 0.6983, 0.8804, 0.5731], ["Ta", 0.0827, 0.1594, 0.652], ["Sn", 0.5254, 0.0669, 0.6364], ["O", 0.9825, 0.2674, 0.6195], ["O", 0.5568, 0.1679, 0.4744], ["O", 0.1904, 0.4505, 0.3899], ["O", 0.6439, 0.9725, 0.655], ["Ta", 0.3512, 0.1976, 0.3158], ["Ta", 0.5257, 0.0757, 0.7624], ["O", 0.9099, 0.0223, 0.6275], ["O", 0.1031, 0.1831, 0.7999], ["O", 0.602, 0.9708, 0.744], ["Sn", 0.1048, 0.9226, 0.2661], ["Ta", 0.7358, 0.7708, 0.8731], ["O", 0.3997, 0.0628, 0.3163], ["O", 0.683, 0.4058, 0.8876], ["O", 0.4647, 0.6245, 0.5677], ["O", 0.2231, 0.2461, 0.6112], ["O", 0.8716, 0.7231, 0.6049], ["O", 0.0891, 0.7601, 0.679], ["O", 0.1421, 0.0466, 0.6837], ["O", 0.5557, 0.492, 0.6239], ["O", 0.2554, 0.2877, 0.4397], ["O", 0.2266, 0.1187, 0.2643], ["O", 0.9297, 0.8506, 0.8645], ["Ta", 0.0002, 0.2254, 0.7685], ["O", 0.0774, 0.5782, 0.259], ["Ta", 0.9113, 0.608, 0.5676], ["O", 0.5434, 0.0152, 0.8309], ["O", 0.9521, 0.9319, 0.3142], ["O", 0.7485, 0.7836, 0.3619], ["O", 0.818, 0.4942, 0.6297], ["Sn", 0.8916, 0.735, 0.3406], ["Ta", 0.1848, 0.9229, 0.7115], ["O", 0.3163, 0.4829, 0.6555], ["Ta", 0.2425, 0.7274, 0.2733], ["Ta", 0.0128, 0.3357, 0.5489], ["O", 0.2801, 0.6766, 0.704], ["O", 0.8396, 0.3698, 0.7123], ["Ta", 0.1834, 0.2744, 0.3745], ["Sn", 0.1868, 0.7889, 0.5033], ["O", 0.3851, 0.857, 0.5192], ["Ta", 0.5553, 0.0344, 0.3115], ["O", 0.0997, 0.422, 0.7644], ["O", 0.3121, 0.3538, 0.3271], ["O", 0.7213, 0.0108, 0.3141], ["O", 0.1214, 0.7132, 0.5774], ["Sn", 0.4402, 0.0615, 0.5263], ["O", 0.5756, 0.4412, 0.7865], ["Sn", 0.7374, 0.4318, 0.7602], ["O", 0.7622, 0.6905, 0.8106], ["O", 0.0803, 0.5193, 0.6516], ["O", 0.195, 0.6908, 0.4465], ["Ta", 0.9621, 0.7454, 0.8171], ["O", 0.0709, 0.3428, 0.4852], ["O", 0.3259, 0.9217, 0.6612], ["O", 0.571, 0.0673, 0.3817], ["O", 0.5429, 0.6522, 0.8464], ["O", 0.7424, 0.209, 0.6235], ["O", 0.0766, 0.7899, 0.318], ["O", 0.9961, 0.1763, 0.3574], ["O", 0.8818, 0.057, 0.7258], ["Ta", 0.7104, 0.9144, 0.7084], ["O", 0.8665, 0.1544, 0.538], ["Ta", 0.781, 0.0604, 0.5953], ["O", 0.5807, 0.8136, 0.4874], ["O", 0.9445, 0.823, 0.2253], ["O", 0.9812, 0.6904, 0.5022], ["H", 0.8097, 0.352, 0.2175], ["H", 0.9824, 0.5211, 0.2491], ["H", 0.9564, 0.7585, 0.2061], ["H", 0.4219, 0.7029, 0.2336], ["H", 0.1166, 0.7737, 0.8904], ["H", 0.6871, 0.4763, 0.9087], ["H", 0.709, 0.2818, 0.9035], ["H", 0.6075, 0.3815, 0.8661]]}, "definitions": "The barrier for holes is the channel's valence edge less the insulator's, and that for electrons is the insulator's conduction edge less the channel's. By our own rule, the glass's valence edge passes over one filled level for every 20 anions, which in oxides usually puts it 0.2 to 0.7 eV under the highest, and with nitrogen can put it further. Its conduction edge passes over up to as many empty levels that are spread over fewer than ten atoms.", "run_times": ["r²SCAN and HSE06 on the channel in our DFT code, 2 runs (3 to 12 atoms): 24 to 45 s each on 16 vCPUs (AMD EPYC, Intel Xeon).", "melt, quench and vibrations of the glass with PET-MAD, 6 runs (102 atoms): 1,442 to 3,278 s each on 4 vCPUs (AMD EPYC, Intel Xeon).", "r²SCAN relaxation of the glass in our DFT code, 6 runs (102 atoms): 139 to 567 s each on 16 vCPUs (AMD EPYC).", "levels of the glass in our DFT code, once with HSE06 and twice with dielectric-dependent PBE0, 6 runs (102 atoms): 255 to 603 s each on 16 vCPUs (AMD EPYC).", "melt and quench of the film with PET-MAD, 16 runs (131 atoms): 1,231 to 3,398 s each on 4 vCPUs (AMD EPYC, Intel Xeon).", "relaxation of the sheet on the film with PET-MAD and D3, 16 runs (167 atoms): 422 to 732 s each on 4 vCPUs (AMD EPYC).", "r²SCAN+rVV10 relaxation of the stack in our DFT code, 16 runs (167 atoms): 86 to 180 s each on 16 vCPUs (AMD EPYC, Intel Xeon)."]}